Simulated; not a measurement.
{"formula": "NiIrCuGa", "space_group": "F-43m", "property": "optical response and colour of a metal", "method": {"name": "r²SCAN", "program": "dft", "known_error": "In our tests on 21 metals, its reflectance near 633 nm missed the measured one by 4 percentage points in the median, but by 19 to 28 in copper, TiN and AuAl₂, and in an earlier test by 38 in VN."}, "notes": ["The spectrum is that of independent particles, without local fields or spin–orbit coupling. The free electrons' damping isn't calculated, but taken as 0.1 eV. The transitions between bands are smeared by 0.1 eV, and their lifetimes, which would smooth peaks and dips, are left out.", "A reflectance is a flat surface's at normal incidence, and the colour is that of its mirror reflection in daylight. They and ε are means over polarisations. The film is free-standing and has that mean ε, and the sunlight is AM1.5G. The sphere is far smaller than the wavelength, and a value for a range is a mean over photon energy.", "r²SCAN puts the filled d bands of Cu too high, so any transitions from them begin too low, in a true metal by some tenths of an eV.", "The lowest plasmon is taken as the first energy at which ε₁ rises through zero with an ε₂ under 2, or under 5 if that zero is sharp. The strongest peak of energy loss can lie far higher. Over 8 eV ε₁ often grazes zero, so the plasmon can be many eV wide, and another zero could have counted. Its energy hasn't been tested against measurement."], "values": {"unscreened_plasma_energy_of_free_electrons_eV": 5.19, "lowest_plasmon_eV": 15.22, "interband_onset_eV": null, "reflectance_percent": {"450 nm": 54, "550 nm": 52, "633 nm": 57, "650 nm": 58}, "permittivity_at_633_nm": {"ε1": -4.1, "ε2": 19}, "interband_ε2": {"0.5 eV": 30, "0.75 eV": 41, "1 eV": 32, "1.25 eV": 30, "1.5 eV": 25, "2 eV": 18, "3 eV": 12, "5 eV": 7.5}, "plasmonic_quality_−ε1/ε2_at_633_nm": 0.22, "colour_CIELAB": {"L*": 78, "a*": 4, "b*": 0, "C*": 4}, "sunlight_absorbed_by_an_opaque_piece_percent": 40, "daylight_through_a_10_nm_film_percent": 26, "absorption_of_a_small_sphere_in_water_um2_per_um3": {"400 to 700 nm": 17, "700 to 1350 nm": 5.1}, "mean_interband_ε2_from_800_to_2500_nm": 32}, "structure": {"cell": {"a": 5.843}, "sites": [["Ni", "4a", 0, 0, 0], ["Ir", "4b", 0.5, 0.5, 0.5], ["Cu", "4c", 0.25, 0.25, 0.25], ["Ga", "4d", 0.75, 0.75, 0.75]], "relaxed_in": "r²SCAN", "starting_structure": "a calculated one from the Alexandria database"}, "ground_state": {"method": "r²SCAN", "program": "dft", "energy_above_hull_meV_per_atom": 26, "magnetic_order": "none"}, "notes_on_the_results": {"notes": ["The mean ε₁ first rises through zero at 4.13 eV, but with an ε₂ of 7.6 that is too damped to count as a plasmon. The lowest zero that is sharp, or has little loss, is the plasmon at 15.22 eV.", "Up to 8 eV, the mean ε₂ of the transitions between bands has a local peak of 41 at 0.8 eV. It is already over 1 at 0.3 eV, the lowest energy that is looked at, so no onset is given. A clear window, in which it stays under 1 just above the plasmon, is looked for only where the plasmon lies under 5 eV.", "The absorption of a small sphere of it in water has no strong, clear peak between 0.5 and 5 eV, but rises to 46 μm² per μm³ by 5 eV. The sphere's plasmon needs ε₁ near −3.5 and a small ε₂."]}, "run_times": {"this_property": ["r²SCAN single point with independent-particle optics (4 atoms, 11×11×11 k-mesh, 62 bands, k·p interpolation between the k-points): 32 s on 4 vCPUs (AMD EPYC)."]}}